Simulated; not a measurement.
{"formula": "La3Al2O7", "space_group": "I4/mmm", "property": "relaxed structure and formation energy", "method": {"name": "r²SCAN", "program": "dft", "known_error": "On oxides and halides in our tests, it missed measured formation enthalpies by 0.07 eV per atom and volumes by 1% on average. Its competing phases and elements may have used any of our builds. Put on one zero, their energies agreed within 0.13 meV per atom in nine of ten, but about one magnetic run in fifty ended in another state."}, "notes": ["A learned potential took the relaxation's first steps, and DFT finished it. No distortion of lower symmetry was looked for, except any that an order of spins or orbitals brings, so the crystal may be unstable against one.", "The hull is built from a list of measured and predicted phases of these elements, in the same method. Most of those were relaxed by a learned potential and then loosely by DFT, which in a few left the potential's cell as it was.", "The states at the Fermi level are averaged over about 0.1 eV.", "A label such as La1 counts that element's sites, in the structure's order.", "The formation energy is relative to double hcp La, fcc Al and O₂ molecules.", "Our list of phases has no other structure of this formula, so none was compared."], "structure": {"cell": {"a": 3.778, "c": 20.148}, "sites": [["La", "2a", 0, 0, 0], ["La", "4e", 0, 0, 0.1865], ["Al", "4e", 0, 0, 0.4053], ["O", "2b", 0, 0, 0.5], ["O", "4e", 0, 0, 0.3077], ["O", "8g", 0, 0.5, 0.0941]], "relaxed_in": "r²SCAN", "before_relaxation": {"source": "a calculated one from the Alexandria database", "space_group": "I4/mmm", "cell": {"a": 3.797, "c": 20.275}, "sites": [["La", "2a", 0, 0, 0], ["La", "4e", 0, 0, 0.1864], ["Al", "4e", 0, 0, 0.4052], ["O", "2b", 0, 0, 0.5], ["O", "4e", 0, 0, 0.3071], ["O", "8g", 0, 0.5, 0.0942]]}}, "values": {"formation_energy_eV_per_atom": -3.484, "energy_above_hull_meV_per_atom": 63, "cohesive_energy_eV_per_atom": 6.72, "band_gap_eV": 0.0, "states_at_fermi_level_per_eV_per_atom": 0.19, "unenhanced_sommerfeld_coefficient_mJ_per_K2_per_mol_of_atoms": 0.45, "density_g_per_cm3": 6.73, "volume_Å3_per_atom": 11.98, "magnetic_order": "none", "dimensions_of_bonding": 3, "is_polar": false, "nearest_neighbours_Å": {"Al–O": 1.89, "La–O": 2.44}, "neighbours": {"La1": "12 O (4 at 2.67 and 8 at 2.68 Å) [LaO₁₂ cuboctahedron]", "La2": "9 O (1 at 2.44, 4 at 2.65 and 4 at 2.67 Å)", "Al": "6 O (4 at 1.89, 1 at 1.91 and 1 at 1.97 Å) [AlO₆ octahedron]", "O1": "2 Al at 1.91 Å (180° apart) and 4 La at 2.67 Å", "O2": "1 Al at 1.97 Å and 5 La (1 at 2.44 and 4 at 2.67 Å)", "O3": "2 Al at 1.89 Å (179° apart) and 4 La (2 at 2.65 and 2 at 2.68 Å)"}, "shortest_distances_of_other_pairs_Å": {"La–Al": 3.25, "La–La": 3.7, "Al–Al": 3.78}, "lowest_mixture_of_other_formulas": [{"formula": "LaAlO3", "space_group": "R-3c", "share_of_atoms": 0.741, "formation_energy_eV_per_atom": -3.617, "structure_is_from": "the Materials Project"}, {"formula": "La2O3", "space_group": "P-3m1", "share_of_atoms": 0.232, "formation_energy_eV_per_atom": -3.683, "structure_is_from": "the Materials Project"}, {"formula": "LaAl2", "space_group": "Fd-3m", "share_of_atoms": 0.028, "formation_energy_eV_per_atom": -0.541, "structure_is_from": "the Materials Project"}], "energy_above_that_mixture_meV_per_atom": 63}, "notes_on_the_results": {"notes": ["Through its 12 O, La1 shares faces with 6 La and 8 Al, and corners with 12 La. Through its 9 O, La2 shares faces with 5 La and 4 Al, edges with 4 La, and corners with 8 La and 1 Al. Through its 6 O, Al shares faces with 8 La, and corners with 1 La and 5 Al (Al–O–Al 179 to 180°).", "No lower state came from starting with parallel spins. The relaxation ended with a net 0.06 μB in its cell of 12 atoms, which counts as only a trace, so the final run had no spin."]}, "run_times": {"relaxation_and_ground_state": ["The learned potential PET-MAD, first guess at the structure, which DFT may not use (12 atoms): 16 s on 4 vCPUs (AMD EPYC).", "r²SCAN single point, 5 runs (12 atoms): from 4 s (128 k-points, light settings) to 9 s (675 k-points) on 4 vCPUs (Intel Xeon), summing to 34 s.", "r²SCAN relaxation, 3 runs (12 atoms): from 15 s (675 k-points, 5 steps) to 62 s (256 k-points, spin-polarised, 7 steps) on 4 vCPUs, summing to 1.9 min.", "r²SCAN single point with band energies (12 atoms, 324 k-points, bands at 157 k-points): 5 s on 16 vCPUs (AMD EPYC 9R45).", "Together these used 12 vCPU-minutes."]}}